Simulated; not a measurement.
{"formula": "La2ScAlO6", "space_group": "P2_1/c", "property": "lattice thermal conductivity", "of": {"temperature_K": 600}, "method": {"name": "the phonons' Boltzmann equation with three-phonon, four-phonon and isotope scattering, and wave-like tunnelling between branches, on forces from r²SCAN", "program": "The DFT code, phono3py 4.13 and FourPhonon 1.3, with our own scripts for the force constants", "known_error": "In our test of r²SCAN near 300 K on 7 crystals with such strongly damped phonons, it was typically a factor of 1.4 from the measured value, and mostly too low."}, "notes": ["The crystal is taken as perfectly ordered, and any mixing of its elements on one kind of site, as in a solid solution, would usually lower the conductivity, and greatly if their masses differ widely.", "The conductivity is a mean over directions, for the perfect lattice as it is at 0 K, whether or not that survives to this temperature.", "The force constants were fitted to the forces in 70 randomly displaced supercells, with Born charges found by perturbation theory with r²SCAN.", "The strongest bonds set the cubic forces' share, which says little of a loosely held atom.", "The carriers' medians are weighted by the heat that each mode carries, and that of the free path needn't be the product of the other two. These medians follow whichever modes still carry the heat, so more scattering can raise them.", "Branches are counted from the lowest at each wavevector.", "The phonons' mesh has 405 wavevectors, and a listed mode's share of the heat is that of all its equivalent wavevectors together. The modes nearest Γ also stand for the longer waves that the mesh misses, so their shares, and those of the lowest frequencies, depend on the mesh.", "Tunnelling between branches is in the conductivity, and is left out of the shares of the heat and of the medians.", "An element's sites are numbered in the order in which the structure lists them.", "Wavevectors q are in the reciprocal axes of the conventional cell.", "The remaining notes are on the crystal's structure and ground state.", "The gap in r²SCAN is typically 20 to 30% too narrow, by our tests."], "caution": "Some of these results are doubtful; see the notes after them.", "structure": {"cell": {"a": 5.555, "b": 5.548, "c": 9.593, "beta": 125.12}, "sites": [["La", "4e", 0.257, 0.0227, 0.7509], ["Sc", "2a", 0, 0, 0], ["Al", "2d", 0.5, 0, 0.5], ["O", "4e", 0.1869, 0.0118, 0.2605], ["O", "4e", 0.2743, 0.7136, 0.0391], ["O", "4e", 0.3273, 0.2322, 0.0394]], "relaxed_in": "r²SCAN", "starting_structure": "a calculated one from the Alexandria database"}, "values": {"conductivity_W_per_m_K": 2.7, "conductivity_by_axis_W_per_m_K": {"a": 2.9, "b": 2.8, "c": 2.6}, "principal_conductivities_W_per_m_K": [2.5, 2.8, 2.9], "isotopically_pure_conductivity_W_per_m_K": 2.7, "conductivity_in_100_nm_grains_W_per_m_K": 2.4, "conductivity_by_axis_within_one_100_nm_grain_W_per_m_K": {"a": 2.5, "b": 2.4, "c": 2.2}, "frequency_below_which_heat_is_carried_in_100_nm_grains_cm-1": {"50%": 81, "90%": 431}, "percent_of_heat_by_the_lowest_three_branches_in_100_nm_grains": 52, "lattice_thermal_diffusivity_mm2_per_s": 0.85, "isochoric_heat_capacity_MJ_per_m3_K": 3.2, "heat_carriers": {"median_free_path_nm": 11, "median_speed_km_per_s": 3.1, "median_lifetime_ps": 3.5, "percent_of_heat_capacity_that_carries_half_the_heat": 0.53}, "frequency_below_which_heat_is_carried_cm-1": {"50%": 68, "90%": 406}, "percent_of_heat_by_frequency_cm-1": {"0 to 50": 31, "50 to 100": 33, "100 to 150": 6, "150 to 200": 3, "200 to 250": 5, "250 to 300": 5, "300 to 350": 3, "350 to 400": 3, "400 to 450": 4, "450 to 500": 2, "over 500": 4}, "percent_of_heat_by_branch": {"1": 20, "2": 26, "3": 15, "4": 1, "5": 3, "6": 1, "7 to 60": 33}, "modes_that_carry_the_most_heat": [{"branch": 3, "at": "q = (1/9, 0, −1/5)", "equivalent_wavevectors": 2, "frequency_cm-1": 56, "speed_km_per_s": 6.9, "lifetime_ps": 9.2, "percent_of_heat": 3.6}, {"branch": 2, "at": "q = (0, 1/9, 0)", "equivalent_wavevectors": 2, "frequency_cm-1": 28, "speed_km_per_s": 4.0, "lifetime_ps": 28, "percent_of_heat": 3.2}, {"branch": 3, "at": "q = (1/9, 0, 0)", "equivalent_wavevectors": 2, "frequency_cm-1": 58, "speed_km_per_s": 6.5, "lifetime_ps": 7.9, "percent_of_heat": 2.9}, {"branch": 1, "at": "q = (0, 1/9, 0)", "equivalent_wavevectors": 2, "frequency_cm-1": 25, "speed_km_per_s": 3.7, "lifetime_ps": 27, "percent_of_heat": 2.7}, {"branch": 2, "at": "q = (0, 0, 1/5)", "equivalent_wavevectors": 2, "frequency_cm-1": 34, "speed_km_per_s": 3.9, "lifetime_ps": 20, "percent_of_heat": 2.6}, {"branch": 3, "at": "q = (1/9, 1/9, −1/5)", "equivalent_wavevectors": 4, "frequency_cm-1": 68, "speed_km_per_s": 5.8, "lifetime_ps": 4.7, "percent_of_heat": 2.2}, {"branch": 2, "at": "q = (1/9, 0, −1/5)", "equivalent_wavevectors": 2, "frequency_cm-1": 29, "speed_km_per_s": 3.8, "lifetime_ps": 18, "percent_of_heat": 2.1}, {"branch": 2, "at": "q = (1/9, 1/9, −1/5)", "equivalent_wavevectors": 4, "frequency_cm-1": 41, "speed_km_per_s": 3.7, "lifetime_ps": 11, "percent_of_heat": 2.1}], "heat_capacity_weighted_anharmonic_linewidth_percent_of_frequency": 5.2, "cubic_forces_at_classical_thermal_displacements_percent_of_harmonic": 17, "four_phonon_percent_of_heat_carrying_phonons_scattering": 13, "tunnelling_percent_of_conductivity": 31}, "ground_state": {"method": "r²SCAN", "program": "dft", "energy_above_hull_meV_per_atom": 17, "magnetic_order": "none"}, "notes_on_the_results": {"notes": ["The direction of the lowest principal value lies 4° from the normal to a and b.", "The conductivity would be 11% higher without four-phonon scattering, and 1% lower in the relaxation-time approximation.", "Our own correction for the longest sound waves, which phono3py's mesh samples poorly, gives 11% of the conductivity.", "The grains' walls are taken to scatter every phonon. The conductivity in grains includes 0.83 W/(m K) of tunnelling, which was calculated again with the walls' scattering added to the modes' widths. The values by axis within one grain include tunnelling.", "Tunnelling isn't calculated again for the mean values without four-phonon scattering and with one isotope of each element, but is held at 0.83 W/(m K).", "By the fitted force constants, the lowest optical mode at Γ is 73 cm⁻¹, moving the atoms mostly along b, with 77% of its kinetic energy on La and 23% on O (11% on O2 and 10% on O3); and the lowest mode of the waves that double the cell, at q = (0, 0, 1/2), is 59 cm⁻¹, moving the atoms mostly along b, with 76% of its kinetic energy on La and 19% on O. A mode can be low because its atoms are heavy, so these shares needn't show which atom is held most loosely.", "At 600 K its phonons are strongly damped. Heat then also shifts their frequencies, which is left out, and can change the value by a third or more.", "A separate calculation of its harmonic spectrum, by frozen waves, found no imaginary mode at its own wavevectors."]}, "run_times": {"this_property": ["Drawing of randomly displaced supercells: 2 s on 4 vCPUs (AMD EPYC).", "r²SCAN single point, 68 runs: from 8 s (60 atoms, 2×2×2 k-mesh) to 26 s (100 atoms, 2×2×2 k-mesh) on 16 vCPUs, summing to 17 min.", "r²SCAN single point, 6 runs (60 atoms, 6 k-points): 21 to 26 s each on 4 vCPUs (AMD EPYC), summing to 2.3 min.", "r²SCAN DFPT permittivity and Born charges with their ground state (20 atoms, 36 k-points, further k-points of its own for the field's response): 17 s on 16 vCPUs (AMD EPYC).", "phono3py and FourPhonon, phonon Boltzmann transport with three-phonon scattering and randomly sampled four-phonon processes, after a fit of force constants to given forces (20 atoms, 405 three-phonon q-points): 5.3 min on 16 vCPUs (Intel Xeon).", "Together these used 6.3 vCPU-hours."]}}